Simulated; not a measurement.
{"formula": "Ag2MgSiSe3S", "space_group": "Cm", "property": "effective masses", "method": {"name": "r²SCAN without spin–orbit coupling or phonons, as the bare bands' conductivity masses, averaged over each edge's carriers at 300 K", "program": "The DFT code and BoltzTraP2 26.3.1", "known_error": "In our tests against HSE06 with spin–orbit coupling, r²SCAN's mean masses were 8% off for the electrons of 12 semiconductors and 13% off for the holes of nine, which were mostly too light."}, "notes": ["A carrier's mass is the harmonic mean over directions.", "The distance to the next band is the least at one k-point, among the states within 0.1 eV of the edge.", "Coordinates of k are in the reciprocal axes of the conventional cell.", "The remaining notes are on the crystal's structure and ground state.", "r²SCAN puts Cu's and Ag's filled d levels too high, so such a compound's gap is typically 0.6 to 1.1 eV too narrow, and can close."], "values": {"electron_mass_mₑ": 0.2, "electron_masses_by_direction_mₑ": {"along b": 0.19, "at 5° from a": 0.2, "at 5° from the normal to the ab plane": 0.22}, "electron_density_of_states_mass_mₑ": 0.2, "effective_density_of_conduction_states_at_300_K_per_cm3": 2.2e+18, "conduction_bottom_at": "Γ", "distance_to_the_next_conduction_band_eV": 1.4, "hole_mass_mₑ": 1.1, "hole_masses_by_direction_mₑ": {"at 3° from a": 0.51, "along b": 1.3, "at 3° from the normal to the ab plane": 9.5}, "hole_density_of_states_mass_mₑ": 1.7, "effective_density_of_valence_states_at_300_K_per_cm3": 5.8e+19, "valence_top_at": "zone-boundary point k = (1, 0, −0.5)", "distance_to_the_next_valence_band_eV": 0.09}, "structure": {"cell": {"a": 7.998, "b": 8.095, "c": 7.183, "beta": 123.52}, "sites": [["Ag", "4b", 0, 0.2327, 0], ["Mg", "2a", 0.4898, 0, 0.482], ["Si", "2a", 1.0006, 0, 0.4858], ["Se", "2a", 0.6573, 0, 0.2548], ["Se", "4b", 0.1082, 0.2273, 0.7121], ["S", "2a", 0.1167, 0, 0.2787]], "relaxed_in": "r²SCAN", "starting_structure": "a calculated one from the Open Quantum Materials Database"}, "ground_state": {"method": "r²SCAN", "program": "dft", "energy_above_hull_meV_per_atom": 53, "magnetic_order": "none"}, "run_times": {"this_property": ["r²SCAN single point with band energies (8 atoms, 60 k-points, bands at 86 k-points): 24 s on 4 vCPUs (AMD EPYC).", "r²SCAN single point with band energies, 4 runs (8 atoms, 60 k-points): from 11 s (bands at 320 k-points) to 21 s (bands at 295 k-points) on 16 vCPUs (AMD EPYC), summing to 58 s.", "BoltzTraP2, band interpolation and Boltzmann transport (8 atoms, 3 bands, 600 irreducible k-points): 5 s on 4 vCPUs (AMD EPYC).", "Together these used 17 vCPU-minutes."]}}